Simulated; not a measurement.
{"formula": "Rb3Sn2I5Cl2", "space_group": "I4/mmm", "property": "electric field gradients and quadrupole couplings", "method": {"name": "r²SCAN+rVV10", "program": "dft", "known_error": "In our tests on 74 crystals, 83 quadrupole couplings of various elements lay typically 10% from the measured ones, and within 25% four times in five, though small ones can be far off."}, "notes": ["The gradients are for atoms at rest. Vzz is the tensor's principal value of largest size. A coupling is the size of eQVzz/h, for the isotope's tabulated quadrupole moment Q (Stone, IAEA, INDC(NDS)-0833, 2021). A site's number counts its element's sites in the structure's order.", "Spin–orbit coupling is left out, which can move the gradients at and beside Sn and I. In our tests it moved some heavy elements' by next to nothing, and Bi's in Bi₂Se₃ by over half.", "The remaining notes are on the crystal's structure and ground state.", "With spin–orbit coupling a gap in r²SCAN+rVV10 is usually too narrow, so it needn't be nearer the real one than the gap without."], "caution": "The crystal's structure or ground state is in some doubt; see the notes after the results.", "values": {"sites": {"Rb1": {"Vzz_1e21_V_per_m2": 0.9, "asymmetry": 0.0, "isotope": "87Rb", "quadrupole_coupling_size_MHz": 2.89, "highest_NQR_line_MHz": 1.45}, "Rb2": {"Vzz_1e21_V_per_m2": -3.05, "asymmetry": 0.0, "isotope": "87Rb", "quadrupole_coupling_size_MHz": 9.83, "highest_NQR_line_MHz": 4.92}, "Sn": {"Vzz_1e21_V_per_m2": -1.18, "asymmetry": 0.0}, "I1": {"Vzz_1e21_V_per_m2": 24.2, "asymmetry": 0.0, "isotope": "127I", "quadrupole_coupling_size_MHz": 403, "highest_NQR_line_MHz": 121}, "I2": {"Vzz_1e21_V_per_m2": 34.0, "asymmetry": 0.17, "isotope": "127I", "quadrupole_coupling_size_MHz": 565, "highest_NQR_line_MHz": 169}, "Cl": {"Vzz_1e21_V_per_m2": 8.18, "asymmetry": 0.0, "Vzz_axis": "along c (towards a neighbouring Sn)", "isotope": "35Cl", "quadrupole_coupling_size_MHz": 16.2, "highest_NQR_line_MHz": 8.08}}}, "structure": {"cell": {"a": 6.177, "c": 28.424}, "sites": [["Rb", "2a", 0, 0, 0], ["Rb", "4e", 0, 0, 0.1835], ["Sn", "4e", 0, 0, 0.3872], ["I", "2b", 0, 0, 0.5], ["I", "8g", 0, 0.5, 0.1068], ["Cl", "4e", 0, 0, 0.2941]], "relaxed_in": "r²SCAN+rVV10", "starting_structure": "a calculated one from the Alexandria database"}, "ground_state": {"method": "r²SCAN+rVV10", "program": "dft", "energy_above_hull_meV_per_atom": 98, "magnetic_order": "none"}, "notes_on_the_results": {"notes": ["By Löwdin's projections, Cl's p orbital along the axis of Vzz holds 1.75 electrons, and the two across it 1.94 each on average. These counts move charge from anions to cations, so they compare only between sites with like neighbours, and to about 0.03 electron. In our tests an imbalance of under 0.2 electron followed the gradient poorly.", "The remaining notes are on the crystal's structure and ground state.", "At its size, the gap in r²SCAN+rVV10 is typically 20 to 40% too narrow, by our tests, and can be under half the real one."]}, "run_times": {"this_property": ["r²SCAN+rVV10 single point with electric field gradients (12 atoms, 72 k-points): 45 s on 4 vCPUs (Intel Xeon).", "r²SCAN+rVV10 single point (12 atoms, 72 k-points): 61 s on 4 vCPUs (Intel Xeon).", "Together these used 7.1 vCPU-minutes."]}}